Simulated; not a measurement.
{"formula": "Sr2AlNbO6", "space_group": "Fm-3m", "property": "dielectric response", "method": {"name": "r²SCAN perturbation theory, at 0 K", "program": "dft", "known_error": "In our tests against measurements, in r²SCAN, electronic permittivities under 5, in transition metals' compounds, were typically 10% off (4 crystals), and static ones from 20 to 40 were 16% off (20, mostly measured at room temperature)."}, "notes": ["The indices and the reflectance, at normal incidence, hold well below the gap and above the vibrations, and the polarisability is by Clausius and Mossotti's relation.", "Tensors have x along a and y in the plane of a and b, and a Born tensor is that of the atom at its site's listed position, with a row for each direction of the field.", "The listed frequencies are harmonic, at Γ and transverse, with each degenerate set given once. Stability away from Γ wasn't calculated.", "The remaining notes are on the crystal's structure and ground state.", "In a wide-gap oxide of Ti, V, Nb, Ta, Mo or W, the gap in r²SCAN is typically 0 to 15% below the measured edge of absorption, by our tests."], "caution": "Some of these results are doubtful; see the notes after them.", "structure": {"cell": {"a": 7.787}, "sites": [["Sr", "8c", 0.25, 0.25, 0.25], ["Al", "4a", 0, 0, 0], ["Nb", "4b", 0.5, 0.5, 0.5], ["O", "24e", 0.2455, 0, 0]], "relaxed_in": "r²SCAN", "starting_structure": "a calculated one from the Alexandria database"}, "values": {"static_permittivity": 25.7, "electronic_permittivity": 4.24, "ionic_permittivity": 21.5, "refractive_index": 2.06, "principal_refractive_indices": [2.059, 2.059, 2.059], "birefringence": 0.0, "reflectance_below_the_gap": 0.12, "electronic_polarisability_Å3_per_formula_unit": 14.6, "static_permittivity_tensor": [[25.7, 0, 0], [0, 25.7, 0], [0, 0, 25.7]], "electronic_permittivity_tensor": [[4.24, 0, 0], [0, 4.24, 0], [0, 0, 4.24]], "born_charges_e": [{"site": "Sr", "mean": 2.55}, {"site": "Al", "mean": 4.1}, {"site": "Nb", "mean": 6.23}, {"site": "O", "mean": -2.57, "tensor": [[-3.86, 0, 0], [0, -1.92, 0], [0, 0, -1.92]]}], "infrared_active_frequencies_cm-1": [151, 306, 439, 636], "permittivity_that_each_adds": [10.1, 9.65, 0.88, 0.87], "other_optical_frequencies_cm-1": [44, 142, 285, 463, 551, 849], "highest_polar_longitudinal_frequency_cm-1": 782}, "measured": ["Measured: static permittivity 18.7 (polycrystal, 90 K, capacitance bridge).", "Measured: static permittivity 19 (ceramic, at 8.3 GHz, sintered in oxygen).", "Measured: static permittivity 31 (ceramic, microwave frequency)."], "ground_state": {"method": "r²SCAN", "program": "dft", "energy_above_hull_meV_per_atom": 0, "magnetic_order": "none"}, "notes_on_the_results": {"notes": ["The k-mesh may be coarse for the vibrations. It wasn't refined further, since a small error in their forces would change the static permittivity by under 4%.", "Of the 21.5 that the ions add to the mean permittivity, 10.1 comes from the vibration at 151 cm⁻¹ (kinetic energy 54% Sr, 30% O and 13% Nb) and 9.65 from that at 306 cm⁻¹ (47% O and 45% Nb). The polar vibrations' mean frequency, weighted by what each adds and taken over inverse squares, is 198 cm⁻¹.", "The lowest optical vibration's kinetic energy is 100% O, and the highest one's 100% O.", "The structure's symmetry forbids piezoelectricity.", "The remaining notes are on the crystal's structure and ground state.", "The crystal's relaxation began in space group I4/m with 10 atoms in the primitive cell, and ended within 0.03 Å of the higher symmetry of space group Fm-3m."]}, "run_times": {"this_property": ["r²SCAN DFPT Γ-point phonons, permittivity and Born charges with their ground state (10 atoms, 4×4×4 k-mesh, further k-points of its own for the field's response): 25 s on 16 vCPUs (Intel Xeon)."]}}